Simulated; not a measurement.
{"formula": "Ca4InBi", "space_group": "P4/mmm", "property": "electric field gradients and quadrupole couplings", "method": {"name": "r²SCAN", "program": "dft", "known_error": "In our tests on 74 crystals, 83 quadrupole couplings of various elements lay typically 10% from the measured ones, and within 25% four times in five, though small ones can be far off."}, "notes": ["The gradients are for atoms at rest. Vzz is the tensor's principal value of largest size. A coupling is the size of eQVzz/h, for the isotope's tabulated quadrupole moment Q (Stone, IAEA, INDC(NDS)-0833, 2021, and for Bi arXiv:2503.19488). The gradients are calculated with harder PAW data than usual, which can change the gradients at elements other than Bi by about a tenth.", "Spin–orbit coupling is left out, which can move the gradients at and beside In and Bi. In our tests it moved some heavy elements' by next to nothing, and Bi's in Bi₂Se₃ by over half."], "caution": "Some of these results are doubtful; see the notes after them.", "values": {"sites": {"Ca": {"Vzz_1e21_V_per_m2": -1.76, "asymmetry": 0.59, "isotope": "43Ca", "quadrupole_coupling_size_MHz": 1.74, "highest_NQR_line_MHz": 0.359}, "In": {"Vzz_1e21_V_per_m2": 3.55, "asymmetry": 0.0, "isotope": "115In", "quadrupole_coupling_size_MHz": 66.2, "highest_NQR_line_MHz": 11.0}, "Bi": {"Vzz_1e21_V_per_m2": -3.71, "asymmetry": 0.0, "Vzz_axis": "along c", "isotope": "209Bi", "quadrupole_coupling_size_MHz": 37.9, "highest_NQR_line_MHz": 6.32}}}, "structure": {"cell": {"a": 5.384, "c": 7.611}, "sites": [["Ca", "4i", 0, 0.5, 0.2372], ["In", "1a", 0, 0, 0], ["Bi", "1d", 0.5, 0.5, 0.5]], "relaxed_in": "r²SCAN", "starting_structure": "a calculated one from the Alexandria database"}, "ground_state": {"method": "r²SCAN", "program": "dft", "energy_above_hull_meV_per_atom": 32, "magnetic_order": "none"}, "notes_on_the_results": {"notes": ["By Löwdin's projections, Bi's p orbital along the axis of Vzz holds 1.46 electrons, and the two across it 1.47 each on average. These counts move charge from anions to cations, so they compare only between sites with like neighbours, and to about 0.03 electron. In our tests an imbalance of under 0.2 electron followed the gradient poorly.", "At Ca and In, a coarser mesh of k-points may change the gradient by up to a quarter, or by 0.04 × 10²¹ V/m² where it is small.", "The remaining notes are on the crystal's structure and ground state.", "The ground state's bands, in r²SCAN, touch or overlap only slightly, and that functional can close a real gap."]}, "run_times": {"this_property": ["r²SCAN single point with electric field gradients (6 atoms, 1,792 k-points, 800 eV cutoff): 43 s on 16 vCPUs (Intel Xeon).", "r²SCAN single point with electric field gradients (6 atoms, 864 k-points, 800 eV cutoff): 63 s on 4 vCPUs (Intel Xeon).", "r²SCAN single point (6 atoms, 392 k-points): 16 s on 4 vCPUs (Intel Xeon).", "Together these used 17 vCPU-minutes."]}}